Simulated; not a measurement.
{"formula": "ErMn6Ge6", "space_group": "P6/mmm", "property": "electric field gradients and quadrupole couplings", "method": {"name": "r²SCAN", "program": "our DFT code", "known_error": "In our tests on 74 crystals, none a known magnet or with a U, 83 quadrupole couplings lay typically 10% from the measured ones, but small ones can be far off, and in four salts with nearly degenerate d orbitals Fe's Mössbauer splittings were mostly 1.6 to 3 times too large."}, "notes": ["The gradients are for atoms at rest. Vzz is the tensor's principal value of largest size. A coupling is the size of eQVzz/h, for the isotope's tabulated quadrupole moment Q (Stone, IAEA, INDC(NDS)-0833, 2021). A site's number counts its element's sites in the structure's order.", "The gradients are those of the magnetic state, whose order, uneven filling of the orbitals or slight distortion can give a site a gradient or an asymmetry that the structure's symmetry forbids. Where it makes a site's atoms differ, the largest is given. An NQR line leaves out the hyperfine field of that order, which would split it.", "In our tests on five metals of lanthanides with 4f in the core, each relaxed in both codes, our DFT code's and VASP's gradients at atoms other than the lanthanide and Pt differed by up to a quarter, and small ones and their asymmetries by more.", "Any hyperfine field from the 4f moments of Er is left out.", "The remaining notes are on the crystal's structure and ground state.", "Er is calculated as trivalent, with its 4f electrons held in the core, so their moment and levels are left out. Its PAW file is pslibrary's, regenerated with an added f projector that was set by agreement with VASP.", "r²SCAN can give a metal moments that are too large, or that the real one lacks, and can choose the wrong order."], "caution": "Some of these results are doubtful; see the notes after them.", "values": {"sites": {"Er": {"Vzz_1e21_V_per_m2": null}, "Mn": {"Vzz_1e21_V_per_m2": -4.33, "asymmetry": 0.72, "Vzz_axis": "at right angles to c", "isotope": "55Mn", "quadrupole_coupling_size_MHz": 34.6, "highest_NQR_line_MHz": 9.59}, "Ge1": {"Vzz_1e21_V_per_m2": -9.53, "asymmetry": 0.0, "isotope": "73Ge", "quadrupole_coupling_size_MHz": 45.2, "highest_NQR_line_MHz": 7.53}, "Ge2": {"Vzz_1e21_V_per_m2": -17.3, "asymmetry": 0.0, "isotope": "73Ge", "quadrupole_coupling_size_MHz": 81.8, "highest_NQR_line_MHz": 13.6}, "Ge3": {"Vzz_1e21_V_per_m2": -4.81, "asymmetry": 0.0, "isotope": "73Ge", "quadrupole_coupling_size_MHz": 22.8, "highest_NQR_line_MHz": 3.8}}}, "structure": {"cell": {"a": 5.168, "c": 8.126}, "sites": [["Er", "1a", 0, 0, 0], ["Mn", "6i", 0.5, 0, 0.2511], ["Ge", "2c", "1/3", "2/3", 0], ["Ge", "2d", "1/3", "2/3", 0.5], ["Ge", "2e", 0, 0, 0.3437]], "relaxed_in": "r²SCAN", "starting_structure": "a calculated one from the Materials Project"}, "ground_state": {"method": "r²SCAN", "program": "our DFT code", "energy_above_hull_meV_per_atom": 17, "magnetic_order_without_4f_moments": "antiferromagnetic"}, "notes_on_the_results": {"notes": ["In 10²¹ V/m², Vzz comes out as −2.61 (asymmetry 0.00) at Er. That isn't given as a value, since the 4f electrons are frozen as a round shell, which leaves out their own gradient.", "By Löwdin's projections, Mn's d orbitals hold 5.89 electrons, and dxy + dx²−y² − (dxz + dyz)/2 − dz² is −0.08, with z along the axis of Vzz. These counts move charge from anions to cations, so they compare only between sites with like neighbours, and to about 0.03 electron. A positive imbalance makes Vzz more positive, but uneven p orbitals, which aren't counted, often outweigh it.", "At Ge1, Ge2 and Ge3, a coarser mesh of k-points may change the gradient by up to a quarter, or by 0.04 × 10²¹ V/m² where it is small."]}, "run_times": {"this_property": ["Our DFT code, r²SCAN single point with electric field gradients, 2 runs (26 atoms, spin-polarised): 26 s (192 k-points) and 51 s (400 k-points) on 16 vCPUs (AMD EPYC).", "Our DFT code, r²SCAN single point (26 atoms, 300 k-points, spin-polarised): 34 s on 16 vCPUs (AMD EPYC).", "Together these used 30 vCPU-minutes."]}}